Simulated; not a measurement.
{"material": "amorphous Fe₇₁Ta₁₇B₁₂", "nominal_atomic_percent": {"B": 12.0, "Fe": 71.0, "Ta": 17.0}, "how_its_cells_were_made": "The learned potential PET-OMat-S 1.0 cooled 4 melts of about 100 atoms (starting temperature 3300 to 4100 K) at 92 to 110 K/ps, with its pressure corrected to DFT's, to 45% of their starting temperature, and then to 300 K in a few ps. VASP, in r²SCAN at one k-point, with collinear spin from a ferromagnetic start, then relaxed each glass's atoms and volume at 0 K. So fast a quench leaves more disorder than a real glass has, and the composition may really crystallise or unmix.", "cell": "Number 4 of 4. One cell's values scatter about the glass's.", "atoms_in_the_cell": {"B": 12, "Fe": 73, "Ta": 18}, "structure": {"method": "A learned potential's quench, relaxed in r²SCAN by VASP.", "cubic_cell_side_angstrom": 10.766, "positions_angstrom": {"B": [[1.85, 6.33, 4.71], [2.12, 10.62, 1.07], [10.25, 3.03, 0.59], [5.66, 2.13, 8.11], [10.42, 6.9, 7.73], [4.63, 4.83, 6.7], [5.53, 4.64, 3.06], [9.6, 6.52, 6.18], [6.76, 9.74, 7.98], [3.22, 8.12, 7.51], [7.97, 5.8, 6.02], [10.32, 5.32, 2.73]], "Fe": [[2.1, 6.59, 10.75], [1.48, 7.61, 8.47], [1.18, 2.92, 9.99], [5.78, 5.65, 4.93], [7.93, 9.44, 9.82], [2.77, 0.85, 5.94], [0.16, 5.21, 0.7], [5.24, 10.36, 9.41], [1.7, 7.88, 6.1], [0.62, 1.38, 1.32], [7.15, 0.86, 8.96], [7.54, 7.34, 0.34], [9.16, 5.21, 7.79], [6.09, 7.91, 9.23], [10.45, 9.45, 8.87], [4.82, 6.61, 0.05], [3.61, 8.55, 9.64], [1.42, 8.36, 3.81], [1.69, 2.93, 5.97], [0.44, 0.73, 7.33], [9.13, 0.95, 2.22], [3.83, 5.66, 1.97], [8.16, 7.4, 4.72], [0.93, 5.62, 6.48], [5.69, 8.82, 0.63], [8.31, 2.42, 4.43], [5.13, 8.62, 7.25], [8.06, 2.68, 0.28], [1.14, 10.29, 5.09], [9.6, 4.03, 9.69], [0.66, 10.03, 2.28], [0.96, 5.31, 9.02], [5.68, 7.89, 4.99], [3.07, 2.2, 3.89], [9.34, 0.46, 5.28], [8.6, 4.94, 1.06], [10.5, 6.68, 4.29], [8.71, 10.5, 7.6], [9.61, 9.5, 0.79], [2.32, 9.99, 7.87], [5.69, 2.9, 4.28], [3.63, 7.35, 3.91], [6.94, 1.34, 6.28], [9.06, 2.14, 7.14], [4.04, 6.35, 8.53], [5.45, 2.34, 10.48], [1.46, 0.43, 9.88], [2.98, 1.81, 0.65], [5.1, 4.06, 8.57], [1.29, 8.98, 10.59], [4.3, 3.35, 2.02], [1.69, 6.14, 2.67], [3.58, 9.36, 5.5], [7.7, 9.15, 2.27], [2.75, 4.33, 7.6], [0.28, 7.67, 1.67], [7.13, 0.62, 3.6], [6.14, 6.25, 7.19], [3.66, 6.62, 6.17], [9.74, 3.28, 2.59], [8.91, 7.04, 2.3], [4.93, 1.24, 2.38], [0.28, 3.28, 7.82], [7.52, 3.07, 8.75], [4.92, 0.66, 4.82], [6.91, 2.78, 2.26], [4.11, 10.58, 0.67], [4.42, 2.65, 6.34], [9.63, 9.29, 3.67], [5.0, 0.24, 7.17], [2.83, 10.68, 3.18], [6.03, 4.63, 0.93], [0.96, 4.36, 4.18]], "Ta": [[0.39, 1.65, 4.0], [6.9, 0.36, 0.81], [3.45, 4.63, 4.5], [3.44, 4.3, 10.39], [7.81, 4.89, 3.64], [7.25, 9.67, 5.53], [1.65, 3.69, 1.94], [9.77, 4.11, 5.57], [6.87, 3.84, 6.52], [10.22, 8.91, 6.24], [3.22, 1.8, 8.53], [5.26, 9.58, 3.09], [3.11, 8.29, 1.6], [8.13, 7.77, 7.61], [9.89, 7.04, 10.04], [7.18, 5.4, 9.49], [6.11, 6.89, 2.5], [9.65, 1.11, 9.82]]}}, "density": {"method": "The volume that VASP's r²SCAN gave after the learned potential's quench.", "known_error": "Against 31 measured amorphous metals it was 3% high on average, and its root-mean-square error in a change was 9%.", "g_per_cm3": 9.93}}